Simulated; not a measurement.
{"formula": "GdOAt", "space_group": "P4/nmm", "property": "Mössbauer parameters", "of": {"nucleus": "155Gd"}, "method": {"name": "r²SCAN+rVV10", "program": "dft", "known_error": "In our tests its isomer shifts missed 17 measured ones by 0.02 mm/s on average, of a range of 0.7."}, "notes": ["The parameters are for atoms at rest. Velocities are for the γ ray of 86.5 keV. The coupling is eQVzz, for the ground level's tabulated quadrupole moment Q of +1270 mb (Stone, IAEA, INDC(NDS)-0833, 2021).", "The isomer shift is against a source in SmPd₃, from the density at the nucleus by a straight line that is fitted to the measured shifts of 17 sites. Thirteen of those sites are in closely related silicides, and none is in an oxide. In our tests on three metals, Vzz was 0.4 to 1.6 times the measured one.", "Spin–orbit coupling is left out, which can move the gradients at and beside Gd and At. In our tests it moved some heavy elements' by next to nothing, and Bi's in Bi₂Se₃ by over half.", "The gradients are those of the magnetic state, whose order, uneven filling of the orbitals or slight distortion can give a site a gradient or an asymmetry that the structure's symmetry forbids.", "The remaining notes are on the crystal's structure and ground state.", "Nearly all the compounds of At from which the hull is built are copies of like elements' compounds, so a missing competing phase is likelier than usual.", "Spin–orbit coupling, left out unless a result names it, is strong in At. In our r²SCAN tests it raised four astatides' formation energies by 0.2 eV per At atom, lowered KAtF₄'s by as much, and narrowed the astatides' gaps by up to 0.9 eV.", "The gap in r²SCAN+rVV10 is typically 20 to 30% too narrow, by our tests.", "With spin–orbit coupling a gap in r²SCAN+rVV10 is usually too narrow, so it needn't be nearer the real one than the gap without.", "r²SCAN+rVV10 can choose the wrong magnetic order, or give one to a crystal that really has none."], "structure": {"origin_choice": 2, "cell": {"a": 4.003, "c": 9.485}, "sites": [["Gd", "2c", 0.25, 0.25, 0.116], ["O", "2a", 0.75, 0.25, 0], ["At", "2c", 0.25, 0.25, 0.6743]], "relaxed_in": "r²SCAN+rVV10", "starting_structure": "a guess, made by putting other elements into another crystal's structure, with its cell estimated from like compounds, by learned potentials and a fit to DFT's volumes"}, "values": {"sites": {"Gd": {"isomer_shift_mm_per_s": 0.53, "quadrupole_coupling_mm_per_s": 7.19, "Vzz_1e21_V_per_m2": 16.3, "asymmetry": 0, "Vzz_axis": "along c"}}}, "ground_state": {"method": "r²SCAN+rVV10", "program": "dft", "energy_above_hull_meV_per_atom": 0, "magnetic_order": "antiferromagnetic"}, "notes_on_the_results": {"notes": ["No hyperfine field is given, since in our tests at Eu and Gd its contact part was 3 to 8 times the whole measured field."]}, "run_times": {"this_property": ["r²SCAN+rVV10 single point with electric field gradients (6 atoms, 256 k-points, spin-polarised): 77 s on 4 vCPUs (Intel Xeon)."]}}